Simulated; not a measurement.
{"formula": "C12H32N2O9", "space_group": "C2", "property": "band gap under pressure", "method": {"name": "r²SCAN+rVV10, from cells of slightly less and more volume with the shape and atoms relaxed, at 0 K", "program": "dft", "known_error": "In our tests of r²SCAN on nine mostly stiff crystals without moments, the gap's dE/d ln V was on average 1.0 eV from the measured one and its dE/dP 7 meV per GPa, though a soft crystal's error per GPa can be many times that."}, "notes": ["Its molecules, chains or layers are only weakly bound to one another, so the modulus, and any slope per GPa, is rough.", "The remaining notes are on the crystal's structure and ground state.", "In a crystal of molecules, the gap in r²SCAN+rVV10 was typically 35 to 45% narrower than by G₀W₀ in our tests."], "caution": "Some of these results are doubtful; see the notes after them.", "structure": {"cell": {"a": 10.014, "b": 7.235, "c": 11.828, "beta": 92.53}, "sites": [["C", "4c", 0.0771, 0, 0.3308], ["C", "4c", 0.1068, 0.5224, 0.8462], ["C", "4c", 0.1836, 0.4337, 0.497], ["C", "4c", 0.186, 0.3873, 0.6227], ["C", "4c", 0.2248, 0.018, 0.3056], ["C", "4c", 0.2459, 0.9981, 0.1783], ["H", "4c", 0.0152, 0.0888, 0.2751], ["H", "4c", 0.0389, 0.1365, 0.9469], ["H", "4c", 0.0421, 0.8576, 0.3202], ["H", "4c", 0.0602, 0.0406, 0.4178], ["H", "4c", 0.0837, 0.3945, 0.6514], ["H", "4c", 0.1001, 0.7871, 0.1438], ["H", "4c", 0.109, 0.4158, 0.0992], ["H", "4c", 0.1179, 0.3404, 0.4482], ["H", "4c", 0.1466, 0.5743, 0.4824], ["H", "4c", 0.159, 0.8558, 0.8197], ["H", "4c", 0.1881, 0.1038, 0.1323], ["H", "4c", 0.2116, 0.8216, 0.0455], ["H", "4c", 0.2175, 0.9245, 0.5381], ["H", "4c", 0.2189, 0.2441, 0.6364], ["H", "4c", 0.2437, 0.66, 0.6749], ["H", "4c", 0.2561, 0.7091, 0.1636], ["O", "2a", 0, 0.052, 0], ["O", "4c", 0.0409, 0.3805, 0.8692], ["O", "4c", 0.0608, 0.684, 0.8375], ["O", "4c", 0.2035, 0.4366, 0.0758], ["O", "4c", 0.2252, 0.9596, 0.8155], ["N", "4c", 0.1996, 0.8178, 0.1315]], "relaxed_in": "r²SCAN+rVV10", "starting_structure": "a measured one from the Crystallography Open Database"}, "values": {"gap_slope_with_pressure_meV_per_GPa": 38.6, "gap_slope_with_log_volume_eV": -0.54, "least_direct_gap_slope_with_log_volume_eV": null, "hydrostatic_bulk_modulus_GPa": 14.1}, "ground_state": {"method": "r²SCAN+rVV10", "program": "dft", "energy_above_hull_meV_per_atom": 180, "band_gap_eV": 5.26, "magnetic_order": "none"}, "notes_on_the_results": {"notes": ["With 2% less and more volume (steps of 0.02 in ln V), and the shape and atoms relaxed, the pressure changes by +0.31 and −0.26 GPa, which is a bulk modulus of 14.1 GPa. Each 1% of volume changes a by 0.08%, b by 0.16% and c by 0.76%, and the angles too.", "The r²SCAN+rVV10 gap changes by +8 meV when squeezed and by −13 meV when stretched, so dE/d ln V is −0.54 eV and dE/dP is 38.6 meV per GPa. The two sides differ, so that slope is rough.", "The least direct gap changes by 0 meV when squeezed and by −11 meV when stretched. Those make no single slope. The squeezed side alone gives a dE/d ln V of 0.01 eV and the stretched side −0.54, and neither counts as a result.", "A slope of under 1 eV in the volume is within the method's error, so even its sign is unsure.", "The remaining notes are on the crystal's structure and ground state.", "Its volume ends 6% smaller than in the measured structure from which it began. The calculation leaves out thermal and zero-point expansion."]}, "run_times": {"this_property": ["r²SCAN+rVV10 relaxation in a fixed cell, 7 runs (55 atoms, 100 k-points): from 29 s (1 step) to 1.8 min (8 steps) on 16 vCPUs (Intel Xeon), summing to 8.8 min.", "r²SCAN+rVV10 single point with band energies, 3 runs (55 atoms, 24 k-points, bands at 34 k-points): 17 to 21 s each on 16 vCPUs (Intel Xeon), summing to 55 s.", "Together these used 2.6 vCPU-hours."]}}